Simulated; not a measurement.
{"formula": "C6H6CdN4O4", "space_group": "P-1", "property": "effective masses", "method": {"name": "r²SCAN+rVV10 without spin–orbit coupling or phonons, as the bare bands' conductivity masses, averaged over each edge's carriers at 300 K", "program": "The DFT code and BoltzTraP2 26.3.1"}, "notes": ["A carrier's mass is the harmonic mean over directions.", "The distance to the next band is the least at one k-point, among the states within 0.1 eV of the edge.", "Coordinates of k are in the reciprocal axes of the conventional cell.", "The remaining notes are on the crystal's structure and ground state.", "r²SCAN makes azides too stable beside N₂. So an azide can seem stable though the real one would release energy by giving off N₂.", "The gap in r²SCAN+rVV10 is typically 20 to 30% too narrow, by our tests."], "caution": "Some of these results are doubtful; see the notes after them.", "values": {"electron_mass_mₑ": 6.6, "electron_masses_by_direction_mₑ": {"at 5° from c": 2.9, "at 10° from [110]": 14, "at 10° from [1−10]": 28}, "electron_mass_within_layers_mₑ": 5.0, "electron_density_of_states_mass_mₑ": 6.9, "effective_density_of_conduction_states_at_300_K_per_cm3": 4.5e+20, "conduction_bottom_at": "zone-boundary point k = (0.5, −0.5, 0)", "distance_to_the_next_conduction_band_eV": 0.1, "hole_mass_mₑ": 6.8, "hole_masses_by_direction_mₑ": {"at 7° from [011]": 4.1, "at 19° from [01−1]": 7.2, "at 8° from the normal to the bc plane": 17}, "hole_mass_within_layers_mₑ": 5.3, "hole_density_of_states_mass_mₑ": 7.5, "effective_density_of_valence_states_at_300_K_per_cm3": 5.2e+20, "valence_top_at": "near k = (−0.3, 0.15, 0.43)", "distance_to_the_next_valence_band_eV": 0.06}, "structure": {"cell": {"a": 6.56, "b": 7.798, "c": 9.325, "alpha": 98.6, "beta": 99.16, "gamma": 106.94}, "sites": [["Cd", "1a", 0, 0, 0], ["Cd", "1c", 0, 0.5, 0], ["C", "2i", 0.1487, 0.3312, 0.2794], ["C", "2i", 0.1889, 0.2664, 0.5365], ["C", "2i", 0.2077, 0.3937, 0.4453], ["C", "2i", 0.2285, 0.3232, 0.6881], ["C", "2i", 0.2759, 0.5789, 0.512], ["C", "2i", 0.3111, 0.6313, 0.664], ["O", "2i", 0.0484, 0.1626, 0.2309], ["O", "2i", 0.2007, 0.4517, 0.2039], ["O", "2i", 0.3108, 0.5549, 0.8939], ["O", "2i", 0.3598, 0.1327, 0.988], ["N", "2i", 0.1185, 0.7968, 0.1213], ["N", "2i", 0.2917, 0.8626, 0.2057], ["N", "2i", 0.2828, 0.5035, 0.7492], ["N", "2i", 0.4596, 0.9285, 0.2864], ["H", "2i", 0.145, 0.1221, 0.4886], ["H", "2i", 0.2174, 0.234, 0.7665], ["H", "2i", 0.2997, 0.6833, 0.4459], ["H", "2i", 0.3589, 0.7719, 0.7231], ["H", "2i", 0.4022, 0.0816, 0.9007], ["H", "2i", 0.4697, 0.2549, 0.0296]], "relaxed_in": "r²SCAN+rVV10", "starting_structure": "a measured one from the Crystallography Open Database"}, "ground_state": {"method": "r²SCAN+rVV10", "program": "dft", "energy_above_hull_meV_per_atom": 327, "magnetic_order": "none"}, "notes_on_the_results": {"notes": ["The remaining notes are on the crystal's structure and ground state.", "The crystal's relaxation moved far from the starting structure."], "on_the_method": {"known_error": "We have no test on bands as narrow as its electrons' and holes', whose masses depend strongly on the functional, and whose real carriers often hop as small polarons."}}, "run_times": {"this_property": ["r²SCAN+rVV10 single point with band energies, 6 runs (42 atoms, 24 k-points): from 14 s (bands at 2 k-points) to 55 s (bands at 320 k-points) on 16 vCPUs (AMD EPYC), summing to 3.4 min.", "BoltzTraP2, band interpolation and Boltzmann transport (42 atoms, 7 bands, 375 irreducible k-points): 6 s on 4 vCPUs (Intel Xeon).", "Together these used 55 vCPU-minutes."]}}